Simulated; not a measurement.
{"formula": "Ba2GaZrTe5", "space_group": "Cmc2_1", "property": "magnetic ground state among collinear orders", "method": {"name": "r²SCAN+rVV10", "program": "dft", "known_error": "On metals with no moment on V to Ni or in an f shell in our tests, it told rightly whether a magnet has a net moment or is an antiferromagnet in 4 of 7, gave moments to 7 of 18 that have no magnetic order, and made weak magnets' moments several times too large. Its competing phases and elements may have used any of our builds. Put on one zero, their energies agreed within 0.13 meV per atom in nine of ten, but about one magnetic run in fifty ended in another state."}, "notes": ["The moments are spins alone, and a site's is that within a sphere whose radius is about 0.4 of its atom's shortest bond.", "The values with spin–orbit coupling rest on a further run, with no atom moved and the spins started along c. All the others leave it out."], "caution": "Some of these results are doubtful; see the notes after them.", "values": {"magnetic_order": "antiferromagnetic", "kind_of_order_is_decided_in_this_method": false, "net_moment_μB_per_formula_unit": 0.0, "site_moments_μB": {"Zr": [0.26, -0.26]}, "with_spin_orbit": {"sizes_of_spin_moments_μB": {"Zr": 0.26}}, "without_it_on_the_same_k_points": {"sizes_of_spin_moments_μB": {"Zr": 0.26}}, "list_of_orders": [{"order": "spins opposed in none of the Zr–Zr pairs at 4.54 Å, all at 7.43 Å and all at 10.12 Å", "energy_meV_per_magnetic_atom": -2.7}, {"order": "parallel spins (0.3 μB on only half of the Zr)", "energy_meV_per_magnetic_atom": -1.1}, {"order": "the ground state's order (spins opposed in all of the Zr–Zr pairs at 4.54 Å, half at 7.43 Å and half at 10.12 Å)", "energy_meV_per_magnetic_atom": -0.9}, {"order": "spins opposed in none of the Zr–Zr pairs at 4.54 Å, half at 7.43 Å and all at 10.12 Å", "energy_meV_per_magnetic_atom": -0.1}, {"order": "parallel spins", "energy_meV_per_magnetic_atom": 0}]}, "structure": {"cell": {"a": 4.521, "b": 19.757, "c": 13.776}, "sites": [["Ba", "4a", 0, 0.121, 0], ["Ba", "4a", 0, 0.1298, 0.3777], ["Ga", "4a", 0, 0.4409, 0.2565], ["Zr", "4a", 0, 0.2065, 0.6725], ["Te", "4a", 0, 0.0512, 0.653], ["Te", "4a", 0, 0.2947, 0.0343], ["Te", "4a", 0, 0.3087, 0.3186], ["Te", "4a", 0, 0.35, 0.6868], ["Te", "4a", 0, 0.4983, 0.9232]], "relaxed_in": "r²SCAN+rVV10", "starting_structure": "a calculated one from the Alexandria database"}, "ground_state": {"method": "r²SCAN+rVV10", "program": "dft", "energy_above_hull_meV_per_atom": 62}, "notes_on_the_results": {"notes": ["By their coarse meshes of k-points, the list's energies can be several meV off.", "The magnetic order is undecided, since the lowest states are too close to rank with confidence. One of them has a net moment of 0.3 μB per formula unit, and the values are for another. Spins are opposed in all of the Zr–Zr pairs at 4.52 Å. The spins form (110) layers 1.8 to 2.6 Å apart, two up and two down. DFT often gives a metal weak moments that the real one lacks, so this one's may not be real.", "This is the lowest state found from eight collinear starts. The list's distances and energies, per Zr, are from rougher runs with fewer k-points, on the structure relaxed from parallel spins. With the full k-points, and relaxed only where that promised a gain, this state lies 2.6 meV per Zr below parallel spins. The order that is lowest in the list ends 1.1 meV per Zr above this one. The list leaves out further states, from 0.0 up."]}}